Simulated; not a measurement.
{"formula": "SiC", "space_group": "F-43m", "property": "the elastic constants, and the bulk, shear and Young's moduli", "method": {"name": "small strains, starting from the crystal as relaxed in BEEF-vdW", "program": "VASP 6.6.1", "run_in": "BEEF-vdW", "as_run": ["VASP strained the relaxed crystal, in BEEF-vdW."], "in_general": "The cell is strained slightly along each independent direction, its atoms are relaxed, and the elastic constants are read from the stresses, in the ground state's own method and magnetic order. The moduli are Hill's means for a dense polycrystal at 0 K. They say how a perfect crystal gives at first, and nothing of when it yields or breaks. Our DFT code, VASP or ABINIT gives the forces and stresses, and our own scripts fit the constants to them. Outside our DFT code they also relax the atoms, and they correct VASP's stress for its cutoff."}, "notes": ["VASP strained the relaxed crystal, in BEEF-vdW."], "values": {"bulk_modulus_in_GPa": 212, "shear_modulus_in_GPa": 191, "Young's_modulus_in_GPa": 441}, "structure": {"cell": {"a": 4.372}, "sites": [["Si", "4a", 0, 0, 0], ["C", "4c", 0.25, 0.25, 0.25]], "relaxed_in": "BEEF-vdW", "starting_structure": "a measured one from the Crystallography Open Database"}, "notes_on_the_results": {"notes": ["Elastic constants in GPa (atoms relaxed under strains of about 1%): C₁₁ = 388, C₁₂ = 123, C₄₄ = 245.", "A polycrystal, by Hill's mean: bulk modulus 212 GPa, shear modulus 191 GPa, Young's modulus 441 GPa, Poisson's ratio 0.15."]}, "run_times": {"this_calculation": ["The learned potential PET-OMat, finite-difference Hessian to precondition DFT's relaxation, 2 runs (2 atoms): 12 s each on 4 vCPUs (AMD EPYC).", "VASP, BEEF-vdW relaxation in a fixed cell for the elastic constants, 2 runs (2 atoms, 10×10×10 k-mesh, 2 steps): 19 to 23 s each on 16 vCPUs (AMD EPYC).", "Together these used 13 vCPU-minutes."]}}